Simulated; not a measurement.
{"formula": "Sr6ZnNb2O12", "space_group": "C2/m", "property": "spin–orbit splittings at the band edges", "method": {"name": "r²SCAN with spin–orbit coupling", "program": "dft", "known_error": "In our tests on 11 semiconductors with no atom heavier than tellurium, r²SCAN's split-off energies were typically 5% under the measured ones (in Carrier and Wei, arXiv:cond-mat/0403409), while its gaps are usually too narrow, and its spin splittings have had only one test against measurement (Sakano et al., arXiv:1205.3005)."}, "notes": ["The bands, and so the gap, were made self-consistent with spin–orbit coupling, with no atom moved.", "The crystal has an inversion, which with time reversal keeps every level twofold, so no band's spins are split.", "Coordinates of k are in the reciprocal axes of the conventional cell.", "The remaining notes are on the crystal's structure and ground state.", "The gap in r²SCAN is typically 20 to 30% too narrow, by our tests."], "values": {"r²SCAN_gap_without_the_coupling_eV": 2.54, "r²SCAN_gap_with_the_coupling_eV": 2.54, "valence_top_at": "zone-boundary point k = (1, 0, −0.5)", "conduction_bottom_at": "near k = (0, 0, 0.25)", "valence_spin_splitting_meV": 0, "valence_spin_splitting_coefficient_α_eV_Å": 0, "conduction_spin_splitting_meV": 0, "conduction_spin_splitting_coefficient_α_eV_Å": 0}, "structure": {"cell": {"a": 16.893, "b": 5.642, "c": 6.949, "beta": 113.91}, "sites": [["Sr", "4i", 0.1093, 0, 0.7089], ["Sr", "4i", 0.2039, 0, 0.2942], ["Sr", "4i", 0.4505, 0, 0.7092], ["Zn", "2a", 0, 0, 0], ["Nb", "4i", 0.3358, 0, 0.0017], ["O", "4e", 0.25, 0.25, 0], ["O", "4i", 0.0574, 0, 0.3376], ["O", "4i", 0.2807, 0, 0.6826], ["O", "4i", 0.3864, 0, 0.317], ["O", "8j", 0.086, 0.2566, 0.0009]], "relaxed_in": "r²SCAN", "starting_structure": "a guess, made by putting other elements into another crystal's structure, and relaxing or resizing it with learned potentials"}, "ground_state": {"method": "r²SCAN", "program": "dft", "energy_above_hull_meV_per_atom": 0, "magnetic_order": "none"}, "notes_on_the_results": {"notes": ["Without the coupling, neither edge is a threefold level that lies clear of the other bands, so no split-off energy is given."]}, "run_times": {"this_property": ["r²SCAN+SOC single point with band energies (21 atoms, 32 k-points, with a search for the band edges over many further k-points): 23 s on 16 vCPUs (AMD EPYC)."]}}